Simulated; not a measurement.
{"formula": "AlNbO4", "space_group": "Pnc2", "property": "band gap", "method": {"name": "HSE06, without phonons or spin–orbit coupling, but for the values that name the coupling", "program": "dft"}, "notes": ["HSE06's band edges were sought on its k-mesh, at points where the ground state's bands lie at or near their edges, and where its own levels pointed to a narrower gap. So a place that symmetry doesn't fix is usually taken from those bands, and is only rough.", "Coordinates of k are in the reciprocal axes of the conventional cell."], "values": {"band_gap_eV": 4.65, "gap_type": "indirect", "valence_top_at": "Γ", "conduction_bottom_at": "near k = (0.25, 0.14, 0.5)", "least_direct_gap_eV": 4.88, "least_direct_gap_at": "near k = (0, 0.24, 0)", "band_gap_with_spin_orbit_eV": 4.63}, "structure": {"cell": {"a": 4.82, "b": 4.601, "c": 5.459}, "sites": [["Al", "2a", 0, 0, 0], ["Nb", "2b", 0.5, 0, 0.3577], ["O", "4c", 0.1741, 0.2341, 0.2687], ["O", "4c", 0.3172, 0.7161, 0.544]], "relaxed_in": "r²SCAN", "starting_structure": "a guess, made by putting other elements into a known structure and scaling its cell"}, "ground_state": {"method": "r²SCAN", "program": "dft", "energy_above_hull_meV_per_atom": 40, "band_gap_eV": 3.55, "magnetic_order": "none"}, "notes_on_the_results": {"notes": ["The gap with spin–orbit coupling is HSE06's, less the 0.02 eV that the coupling takes from the gap in r²SCAN on this structure.", "The remaining notes are on the crystal's structure and ground state.", "The crystal lies 40 meV per atom above another structure of this formula, one from the Materials Project in space group C2/m."], "on_the_method": {"known_error": "In our tests on 35 oxides of early transition metals to which it gave over 4 eV, HSE06's gap was always wider than the measured one, mostly an edge of absorption, by 1.0 eV on average."}}, "run_times": {"this_property": ["HSE06 single point with band energies (12 atoms, 54 k-points, bands at 9 k-points): 16 s on 16 vCPUs (AMD EPYC).", "r²SCAN+SOC single point with band energies (12 atoms, 96 k-points, with a search for the band edges over many further k-points): 21 s on 16 vCPUs (AMD EPYC).", "Together these used 9.9 vCPU-minutes.", "Of these, the runs added for a study of the band edges with spin–orbit coupling (methods run: r²SCAN+SOC) used 5.6 vCPU-minutes.", "A calculation may also rest on runs that weren't added for it."]}}